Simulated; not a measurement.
{"step": "NbH3* → NbH2* + H*", "face": "NbSi₂(10-12)", "about": "Part of a network of reactions for the thermal atomic layer deposition of NbSi2 on itself. The slab was cut from the crystal at rev-vdW-DF2's lattice (a = 4.810, c = 6.607 Å), and is 7.6 Å thick, with its lowest 52% of atoms held and Si outermost. In rev-vdW-DF2 it had the lowest surface energy, by only 1 to 3%, of 24 endings of 6 low-index faces that aren't polar, each in its smallest cell, at chemical potentials midway between those of the film's equilibria with its two neighbouring solids. In rev-vdW-DF2's tests of this slab with Cl, CO and an adatom, a finer k-mesh than the energies' moved an energy of adsorption by up to 0.006 eV (0.5%), a wider cell (where the site was the same) by 0.01 eV (1.0%), and more held layers by 0.03 eV (2.5%), where the percentages are of those energies' mean size.", "method": "Plane-wave PAW DFT in our DFT code. rev-vdW-DF2 made the structures and vibrations, from starts that learned potentials proposed, and r²SCAN+rVV10, optB88-vdW and RPBE are single points on those structures. optB88-vdW is close kin to rev-vdW-DF2, so their agreement shows little, and RPBE has no dispersion, so it binds large fragments too weakly. A star marks what is adsorbed. Each fragment is alone in its cell on a clean face, where a film that grows is crowded and rough. Energies are electronic, with no zero-point energy unless they say so. The slab is Nb27Si60, with its lowest 45 atoms held, in a cell of 1.53 nm² by 22.5 Å, with a dipole correction. Its k-mesh is 2×2 shifted for structures and 3×3 shifted for energies, which are extrapolated from a Gaussian smearing of 0.2 eV. Each energy had a search for lower electronic states. rev-vdW-DF2's also tested for a magnet, and the other methods have spin only where it found one. Wavenumbers are with the slab held still, so by the reduced mass the stretch of a bond to one of its atoms is too low, by up to about half where that atom is much the lighter. Reactants and products are each at their lowest found, and apart, from runs that aren't among those timed here. Atoms count as bonded within 1.22 times the sum of their covalent radii plus 0.1 Å, and hollows of different stacking aren't told apart.", "search": "The learned potential PET-MAD began 18 scans and 40 guesses with the bonds half made, and refined the lowest, which it also tried at 24 other places. Another learned potential climbed from 32 copies of the lowest tops. DFT tried 2 of the lowest paths, and a lower one may exist. Moves between sites and conformers are taken to be faster than the step. One calculator jumped between all these structures, which is the likely cause of any warning on its trajectory's energy.", "known_errors": ["Against 15 barriers of small molecules on Ru, Rh, Ir and NiAl, derived from measurements (three are those of functionals that match molecular beams, one of them RPBE), the mean absolute error was 0.41 eV (46% of the mean size) in rev-vdW-DF2, 0.50 (55%) in r²SCAN+rVV10, 0.35 (39%) in optB88-vdW and 0.16 (18%) in RPBE. On average rev-vdW-DF2 put the 7 from the gas 0.56 eV (77%) too low, the 5 splittings on the surface 0.29 eV (31%) too low and the 3 recombinations 0.28 eV (22%) too high. In rev-vdW-DF2, 29 differences between them of over 0.2 eV (0.87 on average) were 58% off, and 86% had the right sign. So rev-vdW-DF2 missed our pass mark (0.2 eV and 25%, with differences under 50% off and 85% right in sign). RPBE met it. Trends between faces are barely tested. No measured case had a halogen, a precursor or a large ligand, or was on Mo or a silicide.", "In all 26 whole reactions that were checked against tabulated enthalpies (of metal halides, carbonyls and RuO₄), all four methods put the way from the gaseous precursor to the film too far uphill, by a mean 1.6 to 1.9 eV a molecule (47% to 57% of the mean size). Their spread doesn't show this error, and how it's shared among the steps is unknown.", "A random 162 steps were searched again on PET-MAD alone, about three times as hard and from another seed. In rev-vdW-DF2 its top was over 0.1 eV lower (about 14% of a typical barrier) in 24, and that much higher in 11. Only 10 of the lower ones were converged saddles that lead to the products, and those were at most 0.5 eV lower.", "As a test of the program alone, VASP made r²SCAN+rVV10 single points on the same structures for 1099 steps of smaller fragments without spin. Its barriers differed from our DFT code's by a mean 0.004 eV (0.6% of their mean size), and by at most 0.03."], "outcome": "On the lowest proposed path DFT found no saddle, and its products relaxed straight back to the reactants. The path may rise further, so the barrier is a lower bound for it. The top is no stationary point: DFT relaxed it with its reacting coordinates held where PET-MAD's path was highest, and with springs on any other bond within the adsorbate that was about to part.", "top_above_the_reactants_eV": {"rev-vdW-DF2": 0.09, "r²SCAN+rVV10": 0.1, "optB88-vdW": 0.07, "RPBE": 0.08, "range": "0.03 eV, of values near zero (0.03 eV without RPBE)"}, "reaction_energy_eV": {"rev-vdW-DF2": -0.33, "r²SCAN+rVV10": -0.39, "optB88-vdW": -0.33, "RPBE": -0.35, "range": "0.06 eV, 17% of their mean size (0.06 eV without RPBE)", "signs": "agree"}, "rates": {"about": "By transition-state theory, at kT/h over the highest in free energy of the top and the two sides, with no tunnelling, diffusion or count of equivalent paths. Where two fragments meet, a constant is per site, and is to be multiplied by both coverages. The adsorbate's atoms vibrate harmonically on a rigid slab, with imaginary modes and those under 50 cm⁻¹ raised to that, which understates the entropy of what is loosely bound.", "°C": [200, 300, 400], "forward": {"rev-vdW-DF2_zero_point_change_to_the_top_eV": -0.02, "rev-vdW-DF2_prefactor_over_the_top_at_300_°C_per_s": "7.4e+12", "log10_rate_constant_per_s": {"rev-vdW-DF2": [12.1, 12.3, 12.4], "r²SCAN+rVV10": [12.0, 12.2, 12.3], "optB88-vdW": [12.3, 12.4, 12.5], "RPBE": [12.2, 12.3, 12.4], "range": [0.3, 0.2, 0.2], "range_without_RPBE": [0.3, 0.2, 0.2]}}, "backward": {"rev-vdW-DF2_zero_point_change_to_the_top_eV": -0.02, "rev-vdW-DF2_prefactor_over_the_top_at_300_°C_per_s": "7.0e+12", "log10_rate_constant_per_s": {"rev-vdW-DF2": [8.6, 9.4, 9.9], "r²SCAN+rVV10": [7.8, 8.7, 9.3], "optB88-vdW": [8.7, 9.4, 10.0], "RPBE": [8.4, 9.2, 9.7], "range": [0.9, 0.7, 0.7], "range_without_RPBE": [0.9, 0.7, 0.7]}}}, "in_rev-vdW-DF2": {"apart": {"NbH3*": "Nb to 3 Nb and 3 Si; H to 1 Nb (×2); H to 2 Nb", "NbH2*": "Nb to 3 Nb and 3 Si; H to 2 Nb; H to 1 Nb", "H*": "H to 1 Nb and 1 Si"}, "along_the_path": {"before": {"eV_against_the_top_on_the_structures_mesh": -0.08, "parting_Nb1–H4_Å": 2.09, "bonded": "Nb to 3 Nb and 3 Si; H to 1 Nb (×2); H to 2 Nb"}, "top": {"eV_against_the_top_on_the_structures_mesh": 0.0, "parting_Nb1–H4_Å": 2.51, "bonded": "Nb to 3 Nb and 3 Si; H to 1 Nb (×2); H to 2 Nb"}}, "at_the_top": {"bonds_to_the_slab_Å": {"Nb1–Si(s)": [2.5, 2.53, 2.68], "Nb1–Nb(s)": [2.73, 2.91, 3.17], "H2–Nb(s)": [1.91], "H3–Nb(s)": [1.99], "H4–Nb(s)": [1.94, 1.95]}, "own_bonds_Å": {"Nb1–H2": 1.96, "Nb1–H3": 1.92}, "bader_charge_e": -0.37, "bader_charges_e": {"Nb1": 0.95, "H2": -0.42, "H3": -0.44, "H4": -0.46}, "work_function_eV": {"clean": 4.98, "with_it": 4.69}, "d_band_centre_of_the_bonded_atoms_when_clean_eV": 0.61, "largest_move_of_a_slab_atom_Å": 1.47, "wavenumbers_cm-1": "112i 141 188 209 514 623 969 1035 1099 1227 1269 1402", "structure_Å": "Nb1 0.00 0.00 0.42; H2 1.12 1.57 0.72; H3 1.70 -0.54 1.13; H4 -0.45 2.36 -0.30; Si(s) 0.34 -0.59 -2.02; Nb(s) -2.05 -1.76 -1.24; Nb(s) 1.21 1.87 -1.16; Nb(s) 2.51 -1.03 -0.62; Si(s) -2.60 0.44 -0.06; Si(s) 0.14 -2.47 0.12; Nb(s) -1.86 2.95 -1.51"}}, "doubts": ["Some of these results are doubtful; see the notes after them."], "notes_on_the_results": {"doubts": ["NbH3* moves an atom of the slab by 1.48 Å, so it doesn't simply lie on the face as that was cut.", "NbH2* moves an atom of the slab by 1.43 Å, so it doesn't simply lie on the face as that was cut.", "The top moves an atom of the slab by 1.47 Å, so it doesn't simply lie on the face as that was cut."]}, "run_times": ["a search for a fragment's poses with the learned potential PET-MAD (91 atoms): 161 s on 16 vCPUs (AMD EPYC).", "a search for a step's saddles with the learned potential PET-MAD (91 atoms): 727 s on 16 vCPUs (AMD EPYC).", "rev-vdW-DF2 search for a saddle and its ends in our DFT code, with the learned potential PET-MAD choosing the steps, 2 runs (91 atoms): 276 to 546 s each on 16 vCPUs (AMD EPYC, Intel Xeon).", "rev-vdW-DF2 relaxation of a slab in our DFT code (87 atoms): 33 s on 16 vCPUs (AMD EPYC).", "rev-vdW-DF2 single point on a slab in our DFT code, with a search for lower electronic states, 3 runs (87 to 91 atoms): 16 to 197 s each on 16 vCPUs (AMD EPYC).", "r²SCAN+rVV10 single point on a slab in our DFT code, with a search for lower electronic states, 2 runs (87 to 91 atoms): 126 to 144 s each on 16 vCPUs (AMD EPYC).", "optB88-vdW single point on a slab in our DFT code, with a search for lower electronic states, 2 runs (87 to 91 atoms): 36 to 47 s each on 16 vCPUs (AMD EPYC).", "RPBE single point on a slab in our DFT code, with a search for lower electronic states, 2 runs (87 to 91 atoms): 28 to 31 s each on 16 vCPUs (AMD EPYC).", "searches for saddles and their ends with a learned potential, and not DFT (91 atoms): 13 s on one shared H100.", "rev-vdW-DF2 force constants of an adsorbate by finite differences in our DFT code (91 atoms): 752 s on 16 vCPUs (Intel Xeon)."]}